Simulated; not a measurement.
{"formula": "GdSeS", "space_group": "P2_1/c", "property": "altermagnetism and spin splitting", "method": {"name": "r²SCAN", "program": "dft", "known_error": "Its classing of a given order agreed with a second analysis for all 137 antiferromagnets in our tests, so it is as sure as the calculated order and structure."}, "notes": ["These values belong to the calculated collinear order, which may well not be the real one, and another order would have others.", "The remaining notes are on the crystal's structure and ground state.", "r²SCAN can choose the wrong magnetic order in a metal."], "caution": "Some of these results are doubtful; see the notes after them.", "values": {"is_altermagnet": false, "largest_spin_moment_within_a_sphere_μB": 6.98, "best_other_order_less_best_altermagnet_meV_per_magnetic_atom": -0.5}, "structure": {"cell": {"a": 8.098, "b": 4.026, "c": 8.146, "beta": 90.15}, "sites": [["Gd", "4e", 0.2144, 0.2182, 0.3728], ["Se", "4e", 0.4977, 0.6901, 0.3801], ["S", "4e", 0.1315, 0.7401, 0.1258]], "relaxed_in": "r²SCAN", "starting_structure": "a calculated one from the Open Quantum Materials Database"}, "ground_state": {"method": "r²SCAN", "program": "dft", "energy_above_hull_meV_per_atom": 20, "magnetic_order": "antiferromagnetic", "kind_of_order_is_decided_in_this_method": false}, "notes_on_the_results": {"notes": ["In the calculated order, spins are parallel out to 4.03 Å, and opposed in all of the Gd–Gd pairs at 4.08 Å and in all at 4.41 Å. The real crystal's pattern can be another.", "It isn't an altermagnet, since an inversion takes one spin's atoms to the other's, which makes the two spins' bands the same at every k-point. Of the orders that were searched, the best altermagnet lies within 4 meV per Gd of it, which is too close to rank. That compares the best order of each sort on the structure and k-points of the search's rougher runs, and so leaves out what each gains by relaxing. The two oppose about the same shares of the near pairs of spins, so a list of orders by those shares may show them as one.", "The remaining notes are on the crystal's structure and ground state.", "The magnetic order is undecided, since the lowest states are too close to rank with confidence.", "The ground state's bands, in r²SCAN, touch or overlap only slightly, and that functional can close a real gap."]}}